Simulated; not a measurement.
{"step": "Ir(MeCp)(chd)* + O* → Ir(cyclo[C(CH2)CHCHCHCH])(chd)* + OH*", "abbreviations": {"MeCp": "methylcyclopentadienyl, C6H7", "chd": "1,3-cyclohexadiene, C6H8"}, "face": "Ir(111)", "about": "Part of a network of reactions for the thermal atomic layer deposition of Ir on itself. The slab was cut from the crystal at rev-vdW-DF2's lattice (a = 3.859 Å), and is 11.1 Å thick, with its lowest 67% of atoms held. In rev-vdW-DF2's tests of this slab with Cl, CO and an adatom, a finer k-mesh than the energies' moved an energy of adsorption by up to 0.02 eV (1.0%), a wider cell (where the site was the same) by 0.05 eV (2.3%), and more held layers by 0.06 eV (2.9%), where the percentages are of those energies' mean size.", "method": "Plane-wave PAW DFT in our DFT code. rev-vdW-DF2 made the structures and vibrations, from starts that learned potentials proposed, and r²SCAN+rVV10, optB88-vdW and RPBE are single points on those structures. optB88-vdW is close kin to rev-vdW-DF2, so their agreement shows little, and RPBE has no dispersion, so it binds large fragments too weakly. A star marks what is adsorbed. Each fragment is alone in its cell on a clean face, where a film that grows is crowded and rough. Energies are electronic, with no zero-point energy unless they say so. The slab is Ir150, with its lowest 100 atoms held, in a cell of 1.61 nm² by 32.5 Å, with a dipole correction. Its k-mesh is 2×2 shifted for structures and 3×3 shifted for energies, which are extrapolated from a Gaussian smearing of 0.2 eV. Each energy had a search for lower electronic states. rev-vdW-DF2's also tested for a magnet, and the other methods have spin only where it found one. Wavenumbers are with the slab held still, so by the reduced mass the stretch of a bond to one of its atoms is too low, by up to about half where that atom is much the lighter. Reactants and products are each at their lowest found, and apart, from runs that aren't among those timed here. For a metal complex that any cycle doses, a whole silane, H2, O2, O3 and N2O, that is only among the forms in which it lands from the gas. Atoms count as bonded within 1.22 times the sum of their covalent radii plus 0.1 Å, and hollows of different stacking aren't told apart.", "search": "The learned potential PET-MAD began 18 scans and 40 guesses with the bonds half made, and refined the lowest, which it also tried at 24 other places. Another learned potential climbed from 32 copies of the lowest tops. DFT tried 4 of the lowest paths, and a lower one may exist. Moves between sites and conformers are taken to be faster than the step. One calculator jumped between all these structures, which is the likely cause of any warning on its trajectory's energy.", "known_errors": ["Against 15 barriers of small molecules on Ru, Rh, Ir and NiAl, derived from measurements (three are those of functionals that match molecular beams, one of them RPBE), the mean absolute error was 0.41 eV (46% of the mean size) in rev-vdW-DF2, 0.50 (55%) in r²SCAN+rVV10, 0.35 (39%) in optB88-vdW and 0.16 (18%) in RPBE. On average rev-vdW-DF2 put the 7 from the gas 0.56 eV (77%) too low, the 5 splittings on the surface 0.29 eV (31%) too low and the 3 recombinations 0.28 eV (22%) too high. In rev-vdW-DF2, 29 differences between them of over 0.2 eV (0.87 on average) were 58% off, and 86% had the right sign. So rev-vdW-DF2 missed our pass mark (0.2 eV and 25%, with differences under 50% off and 85% right in sign). RPBE met it. Trends between faces are barely tested. No measured case had a halogen, a precursor or a large ligand, or was on Mo or a silicide.", "In all 26 whole reactions that were checked against tabulated enthalpies (of metal halides, carbonyls and RuO₄), all four methods put the way from the gaseous precursor to the film too far uphill, by a mean 1.6 to 1.9 eV a molecule (47% to 57% of the mean size). Their spread doesn't show this error, and how it's shared among the steps is unknown.", "A random 162 steps were searched again on PET-MAD alone, about three times as hard and from another seed. In rev-vdW-DF2 its top was over 0.1 eV lower (about 14% of a typical barrier) in 24, and that much higher in 11. Only 10 of the lower ones were converged saddles that lead to the products, and those were at most 0.5 eV lower.", "As a test of the program alone, VASP made r²SCAN+rVV10 single points on the same structures for 1099 steps of smaller fragments without spin. Its barriers differed from our DFT code's by a mean 0.004 eV (0.6% of their mean size), and by at most 0.03."], "outcome": "The top is a saddle that was converged on DFT's forces, with a negative curvature along its mode. DFT relaxations from its two sides gave the structures before and after it. Those could stop at 0.05 eV/Å, so either may be a shelf and no true minimum.", "top_above_the_reactants_eV": {"rev-vdW-DF2": 0.97, "r²SCAN+rVV10": 1.07, "optB88-vdW": 1.07, "RPBE": 1.07, "range": "0.10 eV, 10% of their mean size (0.10 eV without RPBE)"}, "reaction_energy_eV": {"rev-vdW-DF2": -2.56, "r²SCAN+rVV10": -2.81, "optB88-vdW": -2.37, "RPBE": -1.51, "range": "1.30 eV, 56% of their mean size (0.44 eV without RPBE)", "signs": "agree"}, "rates": {"about": "By transition-state theory, at kT/h over the highest in free energy of the top and the two sides, with no tunnelling, diffusion or count of equivalent paths. Where two fragments meet, a constant is per site, and is to be multiplied by both coverages. The adsorbate's atoms vibrate harmonically on a rigid slab, with imaginary modes and those under 50 cm⁻¹ raised to that, which understates the entropy of what is loosely bound.", "°C": [200, 300, 400], "forward": {"rev-vdW-DF2_zero_point_change_to_the_top_eV": -0.11, "rev-vdW-DF2_prefactor_over_the_top_at_300_°C_per_s": "3.5e+12", "log10_rate_constant_per_s": {"rev-vdW-DF2": [3.3, 4.9, 6.1], "r²SCAN+rVV10": [2.2, 4.1, 5.4], "optB88-vdW": [2.2, 4.1, 5.3], "RPBE": [2.2, 4.1, 5.4], "range": [1.1, 0.8, 0.8], "range_without_RPBE": [1.1, 0.8, 0.8]}}, "backward": {"rev-vdW-DF2_zero_point_change_to_the_top_eV": -0.16, "rev-vdW-DF2_prefactor_over_the_top_at_300_°C_per_s": "4.2e+13", "log10_rate_constant_per_s": {"rev-vdW-DF2": [-22.4, -16.1, -11.6], "r²SCAN+rVV10": [-26.1, -19.1, -14.2], "optB88-vdW": [-21.5, -15.3, -11.0], "RPBE": [-12.3, -7.7, -4.5], "range": [13.8, 11.4, 9.7], "range_without_RPBE": [4.6, 3.8, 3.2]}}}, "in_rev-vdW-DF2": {"apart": {"Ir(MeCp)(chd)*": "C to 1 Ir", "O*": "O to 3 Ir", "Ir(cyclo[C(CH2)CHCHCHCH])(chd)*": "Ir to 3 Ir; C to 1 Ir (×4)", "OH*": "O to 2 Ir"}, "along_the_path": {"before": {"eV_against_the_top_on_the_structures_mesh": -0.48, "parting_C2–H3_Å": 1.09, "forming_H3–O29_Å": 2.27, "bonded": "C to 1 Ir (×3); O to 3 Ir"}, "top": {"eV_against_the_top_on_the_structures_mesh": 0.0, "parting_C2–H3_Å": 1.32, "forming_H3–O29_Å": 1.26, "bonded": "C to 1 Ir (×3); O to 3 Ir"}, "after": {"eV_against_the_top_on_the_structures_mesh": -0.38, "parting_C2–H3_Å": 2.04, "forming_H3–O29_Å": 0.99, "bonded": "C to 1 Ir (×3); O to 3 Ir"}}, "at_the_top": {"bonds_to_the_slab_Å": {"C7–Ir(s)": [2.17], "C9–Ir(s)": [2.14], "C11–Ir(s)": [2.17], "O29–Ir(s)": [2.1, 2.13, 2.13]}, "own_bonds_Å": {"Ir1–C2": 2.34, "C2–H3": 1.32, "Ir1–C6": 2.11, "C2–C6": 1.46, "C6–C7": 1.49, "C7–C9": 1.52, "C9–C11": 1.51, "Ir1–C13": 2.21, "C6–C13": 1.43, "C11–C13": 1.49, "Ir1–C15": 2.15, "Ir1–C17": 2.09, "C15–C17": 1.45, "Ir1–C19": 2.13, "C17–C19": 1.43, "C19–C21": 1.51, "C21–C24": 1.55, "Ir1–C27": 2.21, "C15–C27": 1.41, "C24–C27": 1.51}, "bader_charge_e": -0.52, "bader_charges_e": {"Ir1": 0.44, "C2": -0.3, "C6": -0.1, "C7": -0.09, "C9": -0.09, "C11": -0.08, "C13": -0.11, "C15": -0.1, "C17": -0.1, "C19": -0.05, "C21": 0.06, "C24": 0.06, "C27": -0.07, "O29": -0.91}, "work_function_eV": {"clean": 5.75, "with_it": 3.95}, "d_band_centre_of_the_bonded_atoms_when_clean_eV": -2.13, "largest_move_of_a_slab_atom_Å": 0.11, "wavenumbers_cm-1": "1001i 24 33 49 55 70 84 121 148 172 189 221 296 320 323 331 385 398 405 437 448 500 508 566 574 589 598 610 639 679 742 774 813 826 844 852 859 867 880 882 898 903 920 926 945 961 981 989 992 1003 1042 1045 1112 1131 1141 1171 1183 1200 1219 1227 1235 1246 1262 1290 1303 1324 1383 1384 1408 1419 1425 1444 1462 2910 2922 2923 2926 2966 2988 2993 3005 3049 3058 3060 3070 3088 3099", "structure_Å": "Ir1 0.00 0.00 4.91; C2 0.57 1.81 3.54; H3 1.27 2.29 2.53; H4 -0.12 2.62 3.79; H5 1.48 1.71 4.17; C6 0.03 0.61 2.89; C7 -1.27 0.49 2.19; H8 -2.09 1.11 2.57; C9 -1.53 -1.00 2.06; H10 -2.30 -1.41 2.74; C11 -0.15 -1.62 2.16; H12 -0.11 -2.67 2.48; C13 0.69 -0.66 2.92; H14 1.77 -0.78 3.00; C15 -0.93 -0.13 6.84; H16 -1.88 0.40 6.98; C17 -0.91 -1.41 6.17; H18 -1.83 -1.90 5.85; C19 0.40 -1.88 5.83; H20 0.45 -2.75 5.17; C21 1.57 -1.69 6.78; H22 2.50 -1.87 6.23; H23 1.51 -2.48 7.55; C24 1.56 -0.29 7.41; H25 1.62 -0.35 8.52; H26 2.44 0.28 7.09; C27 0.32 0.50 7.04; H28 0.31 1.55 7.33; O29 1.78 2.55 1.40; Ir(s) -0.97 0.96 0.09; Ir(s) -2.29 -1.41 0.11; Ir(s) 0.45 -1.48 0.08; Ir(s) 0.40 3.35 0.04; Ir(s) 1.81 0.92 0.03; Ir(s) 3.21 3.35 0.04"}}, "notes": ["Ir(MeCp)(chd)* is taken as it lands from the gas, with no full bond from its Ir to the slab. A form with one may be much lower, and may be the one in which it lands on another face.", "Whatever has over nine atoms other than H is in a wider cell than the rest. Each energy is taken against its own cell's clean slab."], "doubts": ["Some of these results are doubtful; see the notes after them."], "notes_on_the_results": {"doubts": ["Ir(cyclo[C(CH2)CHCHCHCH])(chd)* has a ring that lies on the slab, and holds its Ir by only one carbon, so it's well on the way to splitting."]}, "run_times": ["a search for a fragment's poses with the learned potential PET-MAD (178 atoms): 1,003 s on 16 vCPUs (AMD EPYC).", "a search for a step's saddles with the learned potential PET-MAD (179 atoms): 5,070 s on 16 vCPUs (AMD EPYC).", "rev-vdW-DF2 search for a saddle and its ends in our DFT code, with the learned potential PET-MAD choosing the steps, 2 runs (179 atoms): 2,999 to 5,496 s each on 16 vCPUs (AMD EPYC).", "rev-vdW-DF2 relaxation of a slab in our DFT code (150 atoms): 177 s on 16 vCPUs (AMD EPYC).", "a run of our DFT code that needed more memory, 2 runs (150 to 179 atoms): 257 to 353 s each on 16 vCPUs (AMD EPYC).", "rev-vdW-DF2 single point on a slab in our DFT code, with a search for lower electronic states, 2 runs (150 to 179 atoms): 979 to 1,156 s each on 32 vCPUs (AMD EPYC).", "r²SCAN+rVV10 single point on a slab in our DFT code, with a search for lower electronic states, 2 runs (150 to 179 atoms): 796 to 1,305 s each on 16 vCPUs (AMD EPYC).", "optB88-vdW single point on a slab in our DFT code, with a search for lower electronic states, 2 runs (150 to 179 atoms): 234 to 488 s each on 16 vCPUs (AMD EPYC).", "RPBE single point on a slab in our DFT code, with a search for lower electronic states, 2 runs (150 to 179 atoms): 158 to 321 s each on 16 vCPUs (AMD EPYC).", "rev-vdW-DF2 single point on a slab in our DFT code, with a search for lower electronic states (150 atoms): 92 s on 16 vCPUs (AMD EPYC).", "searches for saddles and their ends with a learned potential, and not DFT (179 atoms): 11 s on one shared H100.", "rev-vdW-DF2 force constants of an adsorbate by finite differences in our DFT code, 5 runs (179 atoms): 2,763 to 3,658 s each on 16 vCPUs (AMD EPYC)."]}